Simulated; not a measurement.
{"formula": "RbNpO4", "space_group": "P2_1/c", "property": "refractive index and optical absorption", "method": {"name": "r²SCAN with spin–orbit coupling, by independent particles, with the shift that would give HSE06's gap without the coupling, and without excitons, local fields or phonons", "program": "dft", "known_error": "In our tests it missed 15 measured gaps of compounds of Tl, Pb or Bi by 0.4 eV on average, mostly too low, and eight refractive indices were 4% too high."}, "notes": ["Each transition is smeared by 0.1 eV, which limits how well an onset is placed.", "The remaining notes are on the crystal's structure and ground state.", "Where empty 5f levels set the gap, that in r²SCAN can be far narrower than a hybrid functional's, and we haven't tested it against measurement.", "With spin–orbit coupling a gap in r²SCAN is usually too narrow, so it needn't be nearer the real one than the gap without."], "caution": "Some of these results are doubtful; see the notes after them.", "structure": {"cell": {"a": 6.273, "b": 5.939, "c": 5.615, "beta": 91.84}, "sites": [["Rb", "2a", 0, 0, 0], ["Np", "2d", 0.5, 0, 0.5], ["O", "4e", 0.2228, 0.0892, 0.5247], ["O", "4e", 0.4172, 0.6796, 0.7207]], "relaxed_in": "r²SCAN", "starting_structure": "a calculated one from the Alexandria database"}, "values": {"refractive_index_at_long_wavelengths": 1.98, "electronic_permittivity": 3.9, "refractive_index_at_589_nm": 2.05, "refractive_index_at_589_nm_by_polarisation": {"at 24° from a": 2.01, "along b": 2.04, "at 25° from c": 2.11}, "birefringence_at_long_wavelengths": 0.074, "birefringence_at_589_nm": 0.107, "abbe_number": 14, "onset_of_direct_absorption_at_1_per_μm_eV": 3.02, "onset_above_band_gap_eV": 0.23, "onset_of_direct_absorption_at_10_per_μm_eV": 3.67, "direct_absorption_at_589_nm_per_μm": 0, "efficiency_of_an_ideal_solar_cell_0.5_μm_thick_by_direct_absorption_percent": 4.6}, "ground_state": {"method": "r²SCAN", "program": "dft", "energy_above_hull_meV_per_atom": 26, "magnetic_order": "none"}, "notes_on_the_results": {"notes": ["Every transition is moved up by 1.79 eV, which without the coupling would make the least direct gap 3.27 eV, as in HSE06. The coupling narrows r²SCAN's least direct gap by 0.45 eV, to 1.04 eV, which the shift makes 2.83 eV. It narrows r²SCAN's band gap by 0.46 eV, and the same change turns the 3.25 eV in HSE06 into 2.80 eV.", "Some polarisation reaches 1 per μm at 2.99 eV, and at 3.18 eV all of them do, a spread of 0.19 eV. The first polarisation lies nearly perpendicular to the ab plane and the last at 3° from a, 90° apart.", "Up to 10 eV, the mean ε₂, smoothed by 0.1 eV, has peaks of 0.77 at 3.3 eV, 2.8 at 4.8 eV and 3.3 at 8.3 eV.", "Sunlight (AM1.5G) offers 3.1 mA/cm² above the band gap of 2.80 eV, of which a film 500 nm thick on a mirror, with no reflection at its front, absorbs 2.0. With only the radiative loss of a perfect absorber with that gap, a film's efficiency would be 4.6%. That is as uncertain as the absorption near the edge.", "Without the coupling, by the same functional and shift, absorption would reach 1 per μm at 3.66 eV, which is 0.41 eV above its band gap of 3.25 eV; the spread between polarisations would be 0.55 eV; the index at 589 nm would be 2.04; the Abbe number would be 18.2; a film's efficiency would be 0.9%.", "With an empty 5f shell, the real absorption can begin far under HSE06's gap. UO₃'s begins about 1 eV under it (Wei et al., Chem. Sci. 16, 6744, 2025), and uranyl salts absorb from 2.5 eV (Skrodzki et al., Sci. Rep. 8, 11629, 2018), though our HSE06 gives UO₂F₂ a gap of 5.0 eV. The shift exceeds the unshifted direct gap with the coupling, so the strength of the absorption near the edge is uncertain. r²SCAN misplaces the f levels of Np, so the transitions from or to them are unreliable.", "HSE06's own gap with the coupling is 2.65 eV, where this spectrum takes 2.80.", "The remaining notes are on the crystal's structure and ground state.", "Another structure of this formula, one built by analogy with a form of BaNpO₄, in space group P2_1/c too but with its atoms arranged differently, lies 16 meV per atom below the crystal."]}, "run_times": {"this_property": ["r²SCAN single point (12 atoms, 48 k-points): 14 s on 4 vCPUs (AMD EPYC).", "HSE06 single point with band energies (12 atoms, 90 k-points, bands at 6 k-points): 2.9 min on 16 vCPUs (AMD EPYC).", "r²SCAN+SOC single point with band energies (12 atoms, 48 k-points, with a search for the band edges over many further k-points): 69 s on 16 vCPUs (AMD EPYC).", "r²SCAN+SOC single point with independent-particle optics (12 atoms, 90 k-points, 2,430-point k-mesh for the optics, 134 empty bands): 21 min on 32 vCPUs (AMD EPYC).", "r²SCAN single point with independent-particle optics (12 atoms, 90 k-points, 2,430-point k-mesh for the optics, 67 empty bands): 3.1 min on 16 vCPUs (AMD EPYC).", "r²SCAN single point with independent-particle optics (12 atoms, 90 k-points, 67 empty bands, k·p interpolation between the k-points): 4.2 min on 4 vCPUs (AMD EPYC).", "Together these used 13 vCPU-hours."]}}